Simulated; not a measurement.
{"formula": "La2PdGa2", "space_group": "C2/m", "property": "Bader charges", "method": {"name": "r²SCAN, with Bader's analysis of the density", "program": "our DFT code", "known_error": "In our tests on over 100 crystals, our DFT code's and VASP's mean charges of an element differed by 0.01 e in the median, and by about 0.3 e at most, in perchlorates, where our DFT code's match a calculation with all the electrons."}, "notes": ["Sites are numbered by element in the order of the structure's list, and are given only where an element's atoms differ by 0.05 e or more.", "A Bader charge is not an oxidation state: in a salt it's usually smaller, and in an alloy it also counts how the atoms share the space.", "Our own script averages the atoms' charges, and gives any maximum of the density on a bond between two like atoms of a non-metal or metalloid to those atoms.", "Electrons between the atoms, as in an electride, count as an atom's unless the density has a maximum there."], "values": {"mean_charges_e": {"La": 1.41, "Pd": -1.14, "Ga": -0.84}, "charges_of_unlike_sites_e": {"La1": 1.49, "La2": 1.33, "Ga1": -0.55, "Ga2": -1.14}, "mean_basin_volumes_Å3": {"La": 24.6, "Pd": 25.3, "Ga": 25.4}}, "structure": {"cell": {"a": 11.083, "b": 4.501, "c": 11.585, "beta": 119.78}, "sites": [["La", "4i", 0.0509, 0, 0.3459], ["La", "4i", 0.2023, 0, 0.1157], ["Pd", "4i", 0.2543, 0, 0.6752], ["Ga", "4i", 0.3734, 0, 0.4261], ["Ga", "4i", 0.4892, 0, 0.1075]], "relaxed_in": "r²SCAN", "starting_structure": "a calculated one from the Alexandria database"}, "ground_state": {"method": "r²SCAN", "program": "our DFT code", "energy_above_hull_meV_per_atom": 49, "magnetic_order": "none"}, "notes_on_the_results": {"notes": ["The remaining notes are on the crystal's structure and ground state.", "Another structure of this formula, one from Alexandria in space group C2/m too but with its atoms arranged differently, lies 29 meV per atom below the crystal."]}, "run_times": {"this_property": ["Our DFT code, r²SCAN single point with Bader charges (10 atoms, 450 k-points): 19 s on 16 vCPUs (AMD EPYC)."]}}